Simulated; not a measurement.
{"step": "AlH(CH3)2F* → AlH(CH3)F* + CH3*", "face": "Al₃Ti(110)", "about": "Part of a network of reactions for the thermal atomic layer deposition of Al3Ti on itself. The slab was cut from the crystal at rev-vdW-DF2's lattice (a = 3.833, c = 8.610 Å), and is 8.1 Å thick, with its lowest 57% of atoms held and Al outermost. In rev-vdW-DF2 it had the lowest surface energy of 23 endings of 9 low-index faces that aren't polar, each in its smallest cell, at chemical potentials midway between those of the film's equilibria with its two neighbouring solids. In rev-vdW-DF2's tests of this slab with Cl, CO and an adatom, a finer k-mesh than the energies' moved an energy of adsorption by up to 0.03 eV (1.9%), a wider cell (where the site was the same) by 0.007 eV (0.5%), and more held layers by 0.07 eV (4.5%), where the percentages are of those energies' mean size.", "method": "Plane-wave PAW DFT in our DFT code. rev-vdW-DF2 made the structures and vibrations, from starts that learned potentials proposed, and r²SCAN+rVV10, optB88-vdW and RPBE are single points on those structures. optB88-vdW is close kin to rev-vdW-DF2, so their agreement shows little, and RPBE has no dispersion, so it binds large fragments too weakly. A star marks what is adsorbed. Each fragment is alone in its cell on a clean face, where a film that grows is crowded and rough. Energies are electronic, with no zero-point energy unless they say so. The slab is Al66Ti18, with its lowest 48 atoms held, in a cell of 1.40 nm² by 25 Å, with a dipole correction. Its k-mesh is 2×2 shifted for structures and 3×3 shifted for energies, which are extrapolated from a Gaussian smearing of 0.2 eV. Each energy had a search for lower electronic states. rev-vdW-DF2's also tested for a magnet, and the other methods have spin only where it found one. Wavenumbers are with the slab held still, so by the reduced mass the stretch of a bond to one of its atoms is too low, by up to about half where that atom is much the lighter. Reactants and products are each at their lowest found, and apart, from runs that aren't among those timed here. Atoms count as bonded within 1.22 times the sum of their covalent radii plus 0.1 Å, and hollows of different stacking aren't told apart.", "search": "The learned potential PET-MAD began 18 scans and 40 guesses with the bonds half made, and refined the lowest, which it also tried at 24 other places. Another learned potential climbed from 32 copies of the lowest tops. DFT tried 2 of the lowest paths, and a lower one may exist. Moves between sites and conformers are taken to be faster than the step. One calculator jumped between all these structures, which is the likely cause of any warning on its trajectory's energy.", "known_errors": ["Against 15 barriers of small molecules on Ru, Rh, Ir and NiAl, derived from measurements (three are those of functionals that match molecular beams, one of them RPBE), the mean absolute error was 0.41 eV (46% of the mean size) in rev-vdW-DF2, 0.50 (55%) in r²SCAN+rVV10, 0.35 (39%) in optB88-vdW and 0.16 (18%) in RPBE. On average rev-vdW-DF2 put the 7 from the gas 0.56 eV (77%) too low, the 5 splittings on the surface 0.29 eV (31%) too low and the 3 recombinations 0.28 eV (22%) too high. In rev-vdW-DF2, 29 differences between them of over 0.2 eV (0.87 on average) were 58% off, and 86% had the right sign. So rev-vdW-DF2 missed our pass mark (0.2 eV and 25%, with differences under 50% off and 85% right in sign). RPBE met it. Trends between faces are barely tested. No measured case had a halogen, a precursor or a large ligand, or was on Mo or a silicide.", "In all 26 whole reactions that were checked against tabulated enthalpies (of metal halides, carbonyls and RuO₄), all four methods put the way from the gaseous precursor to the film too far uphill, by a mean 1.6 to 1.9 eV a molecule (47% to 57% of the mean size). Their spread doesn't show this error, and how it's shared among the steps is unknown.", "A random 162 steps were searched again on PET-MAD alone, about three times as hard and from another seed. In rev-vdW-DF2 its top was over 0.1 eV lower (about 14% of a typical barrier) in 24, and that much higher in 11. Only 10 of the lower ones were converged saddles that lead to the products, and those were at most 0.5 eV lower.", "As a test of the program alone, VASP made r²SCAN+rVV10 single points on the same structures for 1099 steps of smaller fragments without spin. Its barriers differed from our DFT code's by a mean 0.004 eV (0.6% of their mean size), and by at most 0.03."], "outcome": "The top is a saddle that was converged on DFT's forces, with a negative curvature along its mode. DFT relaxations from its two sides gave the structures before and after it. Those could stop at 0.05 eV/Å, so either may be a shelf and no true minimum.", "top_above_the_reactants_eV": {"rev-vdW-DF2": 0.22, "r²SCAN+rVV10": 0.11, "optB88-vdW": 0.35, "RPBE": 0.58, "range": "0.47 eV, 149% of their mean size (0.24 eV without RPBE)"}, "reaction_energy_eV": {"rev-vdW-DF2": -0.04, "r²SCAN+rVV10": -0.08, "optB88-vdW": 0.06, "RPBE": 0.07, "range": "0.15 eV, of values near zero (0.14 eV without RPBE)", "signs": "differ"}, "rates": {"about": "By transition-state theory, at kT/h over the highest in free energy of the top and the two sides, with no tunnelling, diffusion or count of equivalent paths. Where two fragments meet, a constant is per site, and is to be multiplied by both coverages. The adsorbate's atoms vibrate harmonically on a rigid slab, with imaginary modes and those under 50 cm⁻¹ raised to that, which understates the entropy of what is loosely bound.", "°C": [200, 300, 400], "forward": {"rev-vdW-DF2_zero_point_change_to_the_top_eV": 0.01, "rev-vdW-DF2_prefactor_over_the_top_at_300_°C_per_s": "1.5e+11", "log10_rate_constant_per_s": {"rev-vdW-DF2": [8.8, 9.2, 9.5], "r²SCAN+rVV10": [9.9, 10.1, 10.2], "optB88-vdW": [7.3, 8.0, 8.4], "RPBE": [4.9, 6.0, 6.7], "range": [5.0, 4.1, 3.5], "range_without_RPBE": [2.6, 2.1, 1.8]}}, "backward": {"rev-vdW-DF2_zero_point_change_to_the_top_eV": 0.04, "rev-vdW-DF2_prefactor_over_the_top_at_300_°C_per_s": "2.4e+11", "log10_rate_constant_per_s": {"rev-vdW-DF2": [8.2, 8.7, 9.1], "r²SCAN+rVV10": [8.9, 9.3, 9.6], "optB88-vdW": [7.8, 8.4, 8.8], "RPBE": [5.5, 6.5, 7.2], "range": [3.4, 2.8, 2.4], "range_without_RPBE": [1.1, 0.9, 0.8]}}}, "in_rev-vdW-DF2": {"apart": {"AlH(CH3)2F*": "F to 1 Al; H to 1 Al", "AlH(CH3)F*": "Al to 4 Al and 1 Ti; F to 1 Al; H to 1 Al", "CH3*": "C to 1 Al"}, "along_the_path": {"before": {"eV_against_the_top_on_the_structures_mesh": -0.01, "parting_Al1–C2_Å": 2.23, "bonded": "Al to 3 Al and 1 Ti; C to 1 Al; F to 1 Al; H to 2 Al and 1 Ti"}, "top": {"eV_against_the_top_on_the_structures_mesh": 0.0, "parting_Al1–C2_Å": 2.44, "bonded": "Al to 4 Al and 1 Ti; C to 1 Al; F to 1 Al; H to 2 Al and 1 Ti"}, "after": {"eV_against_the_top_on_the_structures_mesh": -0.28, "parting_Al1–C2_Å": 3.44, "bonded": "Al to 2 Al and 1 Ti; C to 1 Al; F to 1 Al; H to 1 Al and 1 Ti"}}, "at_the_top": {"bonds_to_the_slab_Å": {"Al1–Ti(s)": [2.81], "Al1–Al(s)": [2.92, 2.96, 3.11, 3.12], "C2–Al(s)": [2.08], "F10–Al(s)": [1.88], "H11–Ti(s)": [1.79], "H11–Al(s)": [1.85, 1.88]}, "own_bonds_Å": {"Al1–C2": 2.44, "Al1–C6": 1.97, "Al1–F10": 1.87, "Al1–H11": 1.85}, "bader_charge_e": "not given, as its basins were doubtful", "work_function_eV": {"clean": 4.3, "with_it": 4.18}, "d_band_centre_of_the_bonded_atoms_when_clean_eV": 1.23, "largest_move_of_a_slab_atom_Å": 0.31, "wavenumbers_cm-1": "72i 72 94 100 116 152 165 175 215 257 354 402 416 554 609 640 654 660 772 1018 1180 1203 1386 1392 1395 1410 1625 2897 2921 2953 2992 3001 3006", "structure_Å": "Al1 0.00 0.00 1.53; C2 1.49 -1.78 2.28; H3 1.94 -2.78 2.42; H4 0.64 -1.80 2.99; H5 2.25 -1.07 2.65; C6 0.12 1.01 3.22; H7 0.00 0.36 4.10; H8 -0.67 1.78 3.25; H9 1.08 1.53 3.31; F10 -1.35 -1.27 1.79; H11 0.03 -1.06 0.02; Ti(s) 0.00 0.18 -1.27; Al(s) 1.39 2.30 -0.05; Al(s) -1.55 -2.08 0.11; Al(s) -1.38 2.30 -0.05; Al(s) 1.53 -2.11 0.23"}}, "run_times": ["a search for a fragment's poses with the learned potential PET-MAD (95 atoms): 751 s on 16 vCPUs (Intel Xeon).", "a search for a step's saddles with the learned potential PET-MAD (95 atoms): 1,292 s on 16 vCPUs (AMD EPYC).", "rev-vdW-DF2 search for a saddle and its ends in our DFT code, with the learned potential PET-MAD choosing the steps (95 atoms): 604 s on 16 vCPUs (AMD EPYC).", "rev-vdW-DF2 relaxation of a slab in our DFT code (84 atoms): 22 s on 16 vCPUs (AMD EPYC).", "rev-vdW-DF2 single point on a slab in our DFT code, with a search for lower electronic states, 3 runs (84 to 95 atoms): 16 to 228 s each on 16 vCPUs (AMD EPYC).", "r²SCAN+rVV10 single point on a slab in our DFT code, with a search for lower electronic states, 2 runs (84 to 95 atoms): 87 to 121 s each on 16 vCPUs (AMD EPYC).", "optB88-vdW single point on a slab in our DFT code, with a search for lower electronic states, 2 runs (84 to 95 atoms): 23 to 43 s each on 16 vCPUs (AMD EPYC).", "RPBE single point on a slab in our DFT code, with a search for lower electronic states, 2 runs (84 to 95 atoms): 21 to 33 s each on 16 vCPUs (AMD EPYC).", "searches for saddles and their ends with a learned potential, and not DFT (95 atoms): 33 s on one shared H100.", "rev-vdW-DF2 force constants of an adsorbate by finite differences in our DFT code, 2 runs (95 atoms): 396 to 406 s each on 16 vCPUs (AMD EPYC)."]}